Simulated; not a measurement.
{"formula": "HgMnGa4S8", "space_group": "P-4", "property": "altermagnetism and spin splitting", "method": {"name": "r²SCAN", "program": "dft", "known_error": "Its classing of a given order agreed with a second analysis for all 137 antiferromagnets in our tests, so it is as sure as the calculated order and structure."}, "notes": ["In the calculated order, spins are opposed in half of the Mn–Mn pairs at 5.53 Å and in all at 7.82 Å. The real crystal's pattern can be another.", "The values leave out spin–orbit coupling.", "The remaining notes are on the crystal's structure and ground state.", "r²SCAN can choose the wrong magnetic order, or give one to a crystal that really has none."], "caution": "The crystal's structure or ground state is in some doubt; see the notes after the results.", "values": {"is_altermagnet": false, "largest_spin_moment_within_a_sphere_μB": 4.24}, "structure": {"cell": {"a": 5.526, "c": 10.262}, "sites": [["Hg", "1a", 0, 0, 0], ["Mn", "1d", 0.5, 0.5, 0.5], ["Ga", "1b", 0, 0, 0.5], ["Ga", "1c", 0.5, 0.5, 0], ["Ga", "2g", 0, 0.5, 0.2524], ["S", "4h", 0.2357, 0.2414, 0.3709], ["S", "4h", 0.2699, 0.271, 0.8617]], "relaxed_in": "r²SCAN", "starting_structure": "a calculated one, made by putting other elements into a structure from the Materials Project or the Crystallography Open Database and relaxing it with the learned potential PET-OMat"}, "ground_state": {"method": "r²SCAN", "program": "dft", "energy_above_hull_meV_per_atom": 1, "magnetic_order": "antiferromagnetic"}, "notes_on_the_results": {"notes": ["It isn't an altermagnet, since a translation takes one spin's atoms to the other's, which makes the two spins' bands the same at every k-point. None of the orders that were searched is one.", "The remaining notes are on the crystal's structure and ground state.", "Without a U, the gap in r²SCAN of a compound with moments on an open d shell can be several times too narrow."]}}